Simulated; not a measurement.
{"formula": "Ag3VO4", "space_group": "C2/c", "property": "band gap under pressure", "method": {"name": "r²SCAN, from cells of slightly less and more volume with the shape and atoms relaxed, at 0 K", "program": "dft", "known_error": "In our tests of r²SCAN on nine mostly stiff crystals without moments, the gap's dE/d ln V was on average 1.0 eV from the measured one and its dE/dP 7 meV per GPa, though a soft crystal's error per GPa can be many times that."}, "notes": ["The remaining notes are on the crystal's structure and ground state.", "r²SCAN puts Cu's and Ag's filled d levels too high, so such a compound's gap is typically 0.8 to 1.5 eV too narrow, and can close."], "caution": "Some of these results are doubtful; see the notes after them.", "values": {"gap_slope_with_pressure_meV_per_GPa": -24.4, "gap_slope_with_log_volume_eV": 1.51, "least_direct_gap_slope_with_log_volume_eV": 0.58, "hydrostatic_bulk_modulus_GPa": 61.9}, "structure": {"cell": {"a": 10.083, "b": 4.986, "c": 10.202, "beta": 115.64}, "sites": [["Ag", "4a", 0, 0, 0], ["Ag", "8f", 0.2378, 0.4528, 0.0945], ["V", "4e", 0, 0.5358, 0.25], ["O", "8f", 0.0931, 0.3329, 0.3979], ["O", "8f", 0.1207, 0.2653, 0.7127]], "relaxed_in": "r²SCAN", "starting_structure": "a measured one from the Crystallography Open Database"}, "ground_state": {"method": "r²SCAN", "program": "dft", "energy_above_hull_meV_per_atom": 0, "band_gap_eV": 1.16, "magnetic_order": "none"}, "notes_on_the_results": {"notes": ["With 2% less and more volume (steps of 0.02 in ln V), and the shape and atoms relaxed, the pressure changes by +1.32 and −1.16 GPa, which is a bulk modulus of 61.9 GPa. Each 1% of volume changes a by 0.94%, b by 0.14% and c by 0.07%, and the angles too.", "The r²SCAN gap changes by −32 meV when squeezed and by +28 meV when stretched, so dE/d ln V is 1.51 eV and dE/dP is −24.4 meV per GPa.", "The least direct gap changes by −8 meV when squeezed and by +15 meV when stretched, so its dE/d ln V is 0.58 eV and its dE/dP is −9.3 meV per GPa. The two sides differ, so that slope is rough.", "A slope of under 1 eV in the volume is within the method's error, so even its sign is unsure."]}, "run_times": {"this_property": ["r²SCAN relaxation in a fixed cell, 7 runs (16 atoms, 192 k-points): from 24 s (5 steps) to 33 s (7 steps) on 16 vCPUs (AMD EPYC), summing to 3.4 min.", "r²SCAN single point with band energies, 3 runs (16 atoms, 50 k-points, bands at 56 k-points): 8 to 32 s each on 16 vCPUs, summing to 48 s.", "Together these used 68 vCPU-minutes."]}}